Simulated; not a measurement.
{"formula": "La6RhAu2C", "space_group": "P2_1/c", "property": "orbital make-up of the electronic states", "method": {"name": "r²SCAN, with Löwdin's projections of the states", "program": "our DFT code", "known_error": "In our tests on 61 crystals, our DFT code and VASP agreed within 0.05 eV on a centre and 1 point on a share nine times in ten, but another choice of orbitals often changes a share by 10 to 60% of itself, and typically moves a centre by 0.1 eV, or by 0.3 for an early metal's d and 0.7 for a metal's p."}, "notes": ["Our DFT code projects the states on free atoms' orbitals, made orthogonal by Löwdin's method, and our own script averages over energy, so counts and shares are approximate.", "A shell's centre is the mean energy of the middle 80% of its filled states, over all its element's atoms, and its marks are the means around their 10% and 90% points. Its count includes its share of the bonds, so a formally empty shell has one too.", "Energies are from the Fermi level, and states are counted down to −12 eV, or −17 for La 5d and C 2p. A shell may have gaps between its marks, so its centre is a mean and needn't be a level. Weight in a distant band can pull a mark far out, and the centre too.", "Densities of states are of both spins, and are converged to about 5%, except beside narrow peaks and in dips. Those at the Fermi level are averaged over about 0.1 eV, so beside a steep edge they take in its tail.", "The rest of the states lies in shells that aren't named, such as most elements' outer s, or in no orbital, as between the atoms. Most metals' empty p shells aren't projected on, so their neighbours' counts and shares take in part of that weight.", "The d shell of La is wide enough to take in part of the neighbours' states, so its weight in the filled states and at the Fermi level can be too high.", "The f shell of La is empty in the free atom, so its count is mixed in from other states, and its weight in the filled states and at the Fermi level depends much on the projection.", "These states are calculated without spin–orbit coupling, which would split Au 5d."], "structure": {"cell": {"a": 7.081, "b": 7.677, "c": 12.7, "beta": 123.84}, "sites": [["La", "4e", 0.1363, 0.1817, 0.4368], ["La", "4e", 0.2718, 0.7018, 0.4439], ["La", "4e", 0.3793, 0.0314, 0.2615], ["Rh", "2a", 0, 0, 0], ["Au", "4e", 0.2146, 0.09, 0.7565], ["C", "2d", 0.5, 0, 0.5]], "relaxed_in": "r²SCAN", "starting_structure": "a calculated one from the Alexandria database"}, "values": {"filled_shells": {"La 5d": {"electrons_per_atom": 2.1, "centre_eV": -1.84, "lower_mark_eV": null, "upper_mark_eV": -0.2}, "La 4f": {"electrons_per_atom": 0.2, "centre_eV": -1.76, "lower_mark_eV": -4.6, "upper_mark_eV": -0.2}, "Rh 4d": {"electrons_per_atom": 8.3, "centre_eV": -2.8, "lower_mark_eV": -3.0, "upper_mark_eV": -2.1}, "Au 5d": {"electrons_per_atom": 9.5, "centre_eV": -4.91, "lower_mark_eV": -5.1, "upper_mark_eV": -4.7}, "C 2p": {"electrons_per_atom": 3.1, "centre_eV": -1.8, "lower_mark_eV": -2.9, "upper_mark_eV": -0.8}}, "states_at_the_fermi_level_per_eV_per_atom": 0.94, "mean_states_per_eV_per_atom_in_ranges_from_the_fermi_level": {"−1.5 to 0 eV": 0.72, "−0.3 to 0 eV": 0.81, "0 to 0.3 eV": 0.83, "0 to 1.5 eV": 1.18}, "shares_at_the_fermi_level_percent": {"La 5d": 69, "La 4f": 6, "C 2p": 2, "Rh 4d": 2, "Au 5d": 1, "the rest": 19}, "states_at_the_fermi_level_per_eV_per_atom_of_its_element": {"La 5d": 1.08, "La 4f": 0.1, "Rh 4d": 0.21, "Au 5d": 0.064, "C 2p": 0.22}}, "ground_state": {"method": "r²SCAN", "program": "our DFT code", "energy_above_hull_meV_per_atom": 45, "magnetic_order": "none"}, "notes_on_the_results": {"notes": ["Part of La 5d lies far down, among the s bands, which pull its lower mark down to −5.1 eV, so that isn't given as a value.", "Within 1.5 eV of the Fermi level the density of states, per eV and atom and averaged over about 0.1 eV, is highest (1.57) at +0.75 eV. Within 1.5 eV of the Fermi level it is lowest (0.44) at −1.45 eV."]}, "run_times": {"this_property": ["Our DFT code, r²SCAN single point with density of states (20 atoms, 100 k-points, 630-point k-mesh for the density of states): 2.2 min on 16 vCPUs (AMD EPYC)."]}}